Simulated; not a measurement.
{"formula": "SrLaMnN4", "space_group": "P2_1/m", "property": "orbital make-up of the electronic states", "method": {"name": "r²SCAN, with Löwdin's projections of the states", "program": "our DFT code", "known_error": "In our tests on 61 crystals, our DFT code and VASP agreed within 0.05 eV on a centre and 1 point on a share nine times in ten, but another choice of orbitals often changes a share by 10 to 60% of itself, and typically moves a centre by 0.1 eV, or by 0.3 for an early metal's d and 0.7 for a metal's p."}, "notes": ["Our DFT code projects the states on free atoms' orbitals, made orthogonal by Löwdin's method, and our own script averages over energy, so counts and shares are approximate.", "A shell's centre is the mean energy of the middle 80% of its filled states, over all its element's atoms, and its marks are the means around their 10% and 90% points. Its count includes its share of the bonds, so a formally empty shell has one too.", "What a shell has below the lowest energy that is counted, as in the 2s bands of N, O and F, is left out, so its count can be short.", "Energies are from the valence-band top, and states are counted down to −12 eV. A shell may have gaps between its marks, so its centre is a mean and needn't be a level. Weight in a distant band can pull a mark far out, and the centre too.", "The shares of the highest filled and the lowest empty state are means over any states that are degenerate with them. Those within 0.3 eV can differ, since a flatter band nearby can outweigh that state.", "The rest of the states lies in shells that aren't named, such as most elements' outer s, or in no orbital, as between the atoms. Most metals' empty p shells aren't projected on, so their neighbours' counts and shares take in part of that weight.", "The empty d shell of Sr is projected on for the shares, and not for the counts.", "The d shells of Sr and La are wide enough to take in part of the neighbours' states, so their weight in the filled states can be too high.", "The f shell of La is empty in the free atom, so its count is mixed in from other states, and its weight in the filled states depends much on the projection.", "The remaining notes are on the crystal's structure and ground state.", "The gap in r²SCAN is typically 20 to 30% too narrow, by our tests."], "values": {"filled_shells": {"La 5d": {"electrons_per_atom": 1.4, "centre_eV": -2.36, "lower_mark_eV": -4.1, "upper_mark_eV": -0.6}, "La 4f": {"electrons_per_atom": 0.2, "centre_eV": -1.23, "lower_mark_eV": -3.4, "upper_mark_eV": -0.2}, "Mn 3d": {"electrons_per_atom": 4.9, "centre_eV": -3.86, "lower_mark_eV": -4.3, "upper_mark_eV": -3.1}, "N 2p": {"electrons_per_atom": 4.0, "centre_eV": -2.11, "lower_mark_eV": -4.1, "upper_mark_eV": -0.3}}, "shares_within_0.3_eV_of_the_valence_band_top_percent": {"N 2p": 87, "La 5d": 3, "Sr 4d": 3, "La 4f": 3, "Mn 3d": 1, "the rest": 3}, "shares_within_0.3_eV_of_the_conduction_band_bottom_percent": {"Mn 3d": 47, "N 2p": 33, "La 5d": 7, "Sr 4d": 5, "La 4f": 2, "the rest": 5}, "shares_of_the_highest_filled_state_percent": {"N 2p": 92, "La 4f": 4, "Sr 4d": 1, "La 5d": 1, "Mn 3d": 1, "the rest": 2}, "shares_of_the_lowest_empty_state_percent": {"Mn 3d": 47, "N 2p": 30, "Sr 4d": 9, "La 5d": 7, "La 4f": 2, "the rest": 5}}, "structure": {"cell": {"a": 5.777, "b": 5.438, "c": 7.274, "beta": 106.37}, "sites": [["Sr", "2e", 0.2195, 0.25, 0.4404], ["La", "2e", 0.2683, 0.25, 0.9588], ["Mn", "2e", 0.7169, 0.25, 0.7927], ["N", "2e", 0.8702, 0.25, 0.0278], ["N", "2e", 0.9188, 0.25, 0.6643], ["N", "4f", 0.4627, 0.5048, 0.2504]], "relaxed_in": "r²SCAN", "starting_structure": "a calculated one from the Alexandria database"}, "ground_state": {"method": "r²SCAN", "program": "our DFT code", "energy_above_hull_meV_per_atom": 71, "magnetic_order": "none"}, "run_times": {"this_property": ["Our DFT code, r²SCAN single point with density of states, 2 runs (14 atoms, 100 k-points, 800-point k-mesh for the density of states): 31 to 32 s each on 16 vCPUs (AMD EPYC).", "Of these, the runs added for the analysis of the shells (methods run: r²SCAN) used 8.3 vCPU-minutes.", "Of these, the runs added for the analysis of the band edges (methods run: r²SCAN) used 8.5 vCPU-minutes.", "A calculation may also rest on runs that weren't added for it."]}}